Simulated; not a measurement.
{"series": "On α-AlF₃(01-12) at its sixfold site, one Al atom takes one H after another", "what_changes": "their number", "about": "These values are gathered from the members' own records, and the series may have further members that aren't given here. A pair of members is compared in the methods that have both. The methods disagree on it if two put it in opposite orders, each by more than any stated margin, and it's otherwise too close to tell if one is within that margin. Signs are counted likewise. A percentage is null where the mean size is within the margin. Agreement between methods doesn't show that they're right.", "quantities": [{"quantity": "the energy to take up the last ligand from its acid, in eV", "methods_and_checks": ["A model of a step in thermal atomic layer etching. Materials and reagents are varied systematically, so this pair needn't be a known or workable etch. Each value is the energy of its equation's right side less the left, so a large positive one is a very unfavourable step. What isn't in square brackets is a gas. Each gas is the one written molecule, though some would condense or form dimers, as those of Al and Ga do strongly. Plane-wave PAW DFT, with no zero-point terms. Learned potentials proposed the structures, r²SCAN+rVV10 converged them, and any other method is a single point on those. RPBE has no dispersion term, so can put a state that dispersion binds, as it does a large adsorbed molecule, far too high. This sort missed our check against the temperatures at which chlorosilanes and TiCl₄ begin to etch fluoride powders, which tests only an order. Over 17 cases, the energy of an atom's whole removal from one flat face in r²SCAN+rVV10 put 28 of 38 like pairs (74%) in the measured order, where the mark was 75% and chance gives 50%. Those cases rest on seven slabs, and no other ligand or sort of surface was tested. With two or more ligands on the atom, one search alone can miss a far lower form. "], "members": [{"member": "1", "note": "[surface] + H₂ → [Al with 1 H] + HF.", "r²SCAN+rVV10": 1.97, "HSE06-D3(BJ)": 1.76, "rev-vdW-DF2": 1.81, "RPBE": 1.67, "ωB97M-V": 1.85}, {"member": "2", "note": "[Al with 1 H] + H₂ → [Al with 2 H] + HF. With 2 H, a form with a ligand on a neighbouring atom may lie lower.", "r²SCAN+rVV10": 2.36, "HSE06-D3(BJ)": 2.08, "rev-vdW-DF2": 2.13, "RPBE": 1.84, "ωB97M-V": 2.26}, {"member": "3", "note": "[Al with 2 H] + H₂ → [Al with 3 H] + HF. With 2 H, a form with a ligand on a neighbouring atom may lie lower. With 3 H, a form with a ligand on a neighbouring atom may lie lower.", "r²SCAN+rVV10": 2.32, "HSE06-D3(BJ)": 2.05, "rev-vdW-DF2": 2.11, "RPBE": 1.83, "ωB97M-V": 2.24}], "agreement": {"margin": 0.03, "all methods but RPBE": {"on_each_member's_sign": {"agree": 3, "disagree": 0}, "on_each_pair's_order": {"agree": 2, "disagree": 0, "too_close_to_tell": 1}}, "all methods": {"on_each_member's_sign": {"agree": 3, "disagree": 0}, "on_each_pair's_order": {"agree": 2, "disagree": 0, "too_close_to_tell": 1}}, "HSE06-D3(BJ) against r²SCAN+rVV10": {"on_each_member's_sign": {"agree": 3, "disagree": 0}, "on_each_pair's_order": {"agree": 2, "disagree": 0, "too_close_to_tell": 1}, "mean_difference": -0.253, "mean_absolute_difference_as_percent_of_the_mean_size": 11.4, "mean_absolute_difference_in_changes_between_members_as_percent_of_their_mean_size": 17.9}, "rev-vdW-DF2 against r²SCAN+rVV10": {"on_each_member's_sign": {"agree": 3, "disagree": 0}, "on_each_pair's_order": {"agree": 2, "disagree": 0, "too_close_to_tell": 1}, "mean_difference": -0.2, "mean_absolute_difference_as_percent_of_the_mean_size": 9.0, "mean_absolute_difference_in_changes_between_members_as_percent_of_their_mean_size": 17.9}, "ωB97M-V against r²SCAN+rVV10": {"on_each_member's_sign": {"agree": 3, "disagree": 0}, "on_each_pair's_order": {"agree": 2, "disagree": 0, "too_close_to_tell": 1}, "mean_difference": -0.1, "mean_absolute_difference_as_percent_of_the_mean_size": 4.5, "mean_absolute_difference_in_changes_between_members_as_percent_of_their_mean_size": 10.3}, "RPBE against r²SCAN+rVV10": {"on_each_member's_sign": {"agree": 3, "disagree": 0}, "on_each_pair's_order": {"agree": 2, "disagree": 0, "too_close_to_tell": 1}, "mean_difference": -0.437, "mean_absolute_difference_as_percent_of_the_mean_size": 19.7, "mean_absolute_difference_in_changes_between_members_as_percent_of_their_mean_size": 56.4}}}, {"quantity": "the energy for the atom to leave with its ligands, in eV", "methods_and_checks": ["A model of a step in thermal atomic layer etching. Materials and reagents are varied systematically, so this pair needn't be a known or workable etch. Each value is the energy of its equation's right side less the left, so a large positive one is a very unfavourable step. What isn't in square brackets is a gas. Each gas is the one written molecule, though some would condense or form dimers, as those of Al and Ga do strongly. Plane-wave PAW DFT, with no zero-point terms. Learned potentials proposed the structures, r²SCAN+rVV10 converged them, and any other method is a single point on those. RPBE has no dispersion term, so can put a state that dispersion binds, as it does a large adsorbed molecule, far too high. This sort missed our check against the temperatures at which chlorosilanes and TiCl₄ begin to etch fluoride powders, which tests only an order. Over 17 cases, the energy of an atom's whole removal from one flat face in r²SCAN+rVV10 put 28 of 38 like pairs (74%) in the measured order, where the mark was 75% and chance gives 50%. Those cases rest on seven slabs, and no other ligand or sort of surface was tested. With two or more ligands on the atom, one search alone can miss a far lower form. "], "members": [{"member": "1", "note": "[Al with 1 H] → [vacancy] + AlHF₂. In r²SCAN+rVV10 the vacancy can heal by 0.8 eV.", "r²SCAN+rVV10": 5.41, "HSE06-D3(BJ)": 4.98, "rev-vdW-DF2": 4.52, "RPBE": 3.08, "ωB97M-V": 5.18}, {"member": "2", "note": "[Al with 2 H] → [vacancy] + AlH₂F. With 2 H, a form with a ligand on a neighbouring atom may lie lower. In r²SCAN+rVV10 the vacancy can heal by 0.8 eV.", "r²SCAN+rVV10": 4.89, "HSE06-D3(BJ)": 4.57, "rev-vdW-DF2": 4.15, "RPBE": 2.9, "ωB97M-V": 4.67}, {"member": "3", "note": "[Al with 3 H] → [vacancy] + AlH₃. With 3 H, a form with a ligand on a neighbouring atom may lie lower. In r²SCAN+rVV10 the vacancy can heal by 0.8 eV.", "r²SCAN+rVV10": 4.45, "HSE06-D3(BJ)": 4.23, "rev-vdW-DF2": 3.87, "RPBE": 2.79, "ωB97M-V": 4.23}], "agreement": {"margin": 0.03, "all methods but RPBE": {"on_each_member's_sign": {"agree": 3, "disagree": 0}, "on_each_pair's_order": {"agree": 3, "disagree": 0}}, "all methods": {"on_each_member's_sign": {"agree": 3, "disagree": 0}, "on_each_pair's_order": {"agree": 3, "disagree": 0}}, "HSE06-D3(BJ) against r²SCAN+rVV10": {"on_each_member's_sign": {"agree": 3, "disagree": 0}, "on_each_pair's_order": {"agree": 3, "disagree": 0}, "mean_difference": -0.323, "mean_absolute_difference_as_percent_of_the_mean_size": 6.6, "mean_absolute_difference_in_changes_between_members_as_percent_of_their_mean_size": 21.9}, "rev-vdW-DF2 against r²SCAN+rVV10": {"on_each_member's_sign": {"agree": 3, "disagree": 0}, "on_each_pair's_order": {"agree": 3, "disagree": 0}, "mean_difference": -0.737, "mean_absolute_difference_as_percent_of_the_mean_size": 15.0, "mean_absolute_difference_in_changes_between_members_as_percent_of_their_mean_size": 32.3}, "ωB97M-V against r²SCAN+rVV10": {"on_each_member's_sign": {"agree": 3, "disagree": 0}, "on_each_pair's_order": {"agree": 3, "disagree": 0}, "mean_difference": -0.223, "mean_absolute_difference_as_percent_of_the_mean_size": 4.5, "mean_absolute_difference_in_changes_between_members_as_percent_of_their_mean_size": 1.0}, "RPBE against r²SCAN+rVV10": {"on_each_member's_sign": {"agree": 3, "disagree": 0}, "on_each_pair's_order": {"agree": 3, "disagree": 0}, "mean_difference": -1.99, "mean_absolute_difference_as_percent_of_the_mean_size": 40.5, "mean_absolute_difference_in_changes_between_members_as_percent_of_their_mean_size": 69.8}}}, {"quantity": "the energy of the whole removal from this site, in eV", "methods_and_checks": ["A model of a step in thermal atomic layer etching. Materials and reagents are varied systematically, so this pair needn't be a known or workable etch. Each value is the energy of its equation's right side less the left, so a large positive one is a very unfavourable step. What isn't in square brackets is a gas. Each gas is the one written molecule, though some would condense or form dimers, as those of Al and Ga do strongly. Plane-wave PAW DFT, with no zero-point terms. Learned potentials proposed the structures, r²SCAN+rVV10 converged them, and any other method is a single point on those. RPBE has no dispersion term, so can put a state that dispersion binds, as it does a large adsorbed molecule, far too high. This sort missed our check against the temperatures at which chlorosilanes and TiCl₄ begin to etch fluoride powders, which tests only an order. Over 17 cases, the energy of an atom's whole removal from one flat face in r²SCAN+rVV10 put 28 of 38 like pairs (74%) in the measured order, where the mark was 75% and chance gives 50%. Those cases rest on seven slabs, and no other ligand or sort of surface was tested. With two or more ligands on the atom, one search alone can miss a far lower form. "], "members": [{"member": "1", "note": "[surface] + H₂ → [vacancy] + AlHF₂ + HF. In r²SCAN+rVV10 the vacancy can heal by 0.8 eV.", "r²SCAN+rVV10": 7.38, "HSE06-D3(BJ)": 6.74, "rev-vdW-DF2": 6.33, "RPBE": 4.75, "ωB97M-V": 7.03}, {"member": "2", "note": "[surface] + 2 H₂ → [vacancy] + AlH₂F + 2 HF. In r²SCAN+rVV10 the vacancy can heal by 0.8 eV.", "r²SCAN+rVV10": 9.23, "HSE06-D3(BJ)": 8.41, "rev-vdW-DF2": 8.1, "RPBE": 6.41, "ωB97M-V": 8.78}, {"member": "3", "note": "[surface] + 3 H₂ → [vacancy] + AlH₃ + 3 HF. In r²SCAN+rVV10 the vacancy can heal by 0.8 eV.", "r²SCAN+rVV10": 11.1, "HSE06-D3(BJ)": 10.12, "rev-vdW-DF2": 9.92, "RPBE": 8.12, "ωB97M-V": 10.57}], "agreement": {"margin": 0.03, "all methods but RPBE": {"on_each_member's_sign": {"agree": 3, "disagree": 0}, "on_each_pair's_order": {"agree": 3, "disagree": 0}}, "all methods": {"on_each_member's_sign": {"agree": 3, "disagree": 0}, "on_each_pair's_order": {"agree": 3, "disagree": 0}}, "HSE06-D3(BJ) against r²SCAN+rVV10": {"on_each_member's_sign": {"agree": 3, "disagree": 0}, "on_each_pair's_order": {"agree": 3, "disagree": 0}, "mean_difference": -0.813, "mean_absolute_difference_as_percent_of_the_mean_size": 8.8, "mean_absolute_difference_in_changes_between_members_as_percent_of_their_mean_size": 9.1}, "rev-vdW-DF2 against r²SCAN+rVV10": {"on_each_member's_sign": {"agree": 3, "disagree": 0}, "on_each_pair's_order": {"agree": 3, "disagree": 0}, "mean_difference": -1.12, "mean_absolute_difference_as_percent_of_the_mean_size": 12.1, "mean_absolute_difference_in_changes_between_members_as_percent_of_their_mean_size": 3.5}, "ωB97M-V against r²SCAN+rVV10": {"on_each_member's_sign": {"agree": 3, "disagree": 0}, "on_each_pair's_order": {"agree": 3, "disagree": 0}, "mean_difference": -0.443, "mean_absolute_difference_as_percent_of_the_mean_size": 4.8, "mean_absolute_difference_in_changes_between_members_as_percent_of_their_mean_size": 4.8}, "RPBE against r²SCAN+rVV10": {"on_each_member's_sign": {"agree": 3, "disagree": 0}, "on_each_pair's_order": {"agree": 3, "disagree": 0}, "mean_difference": -2.81, "mean_absolute_difference_as_percent_of_the_mean_size": 30.4, "mean_absolute_difference_in_changes_between_members_as_percent_of_their_mean_size": 9.4}}}, {"quantity": "the energy of the whole removal from the bulk crystal, in eV", "methods_and_checks": ["A model of a step in thermal atomic layer etching. Materials and reagents are varied systematically, so this pair needn't be a known or workable etch. Each value is the energy of its equation's right side less the left, so a large positive one is a very unfavourable step. What isn't in square brackets is a gas. Each gas is the one written molecule, though some would condense or form dimers, as those of Al and Ga do strongly. Plane-wave PAW DFT, with no zero-point terms. Learned potentials proposed the structures, r²SCAN+rVV10 converged them, and any other method is a single point on those. RPBE has no dispersion term, so can put a state that dispersion binds, as it does a large adsorbed molecule, far too high. This sort missed our check against the temperatures at which chlorosilanes and TiCl₄ begin to etch fluoride powders, which tests only an order. Over 17 cases, the energy of an atom's whole removal from one flat face in r²SCAN+rVV10 put 28 of 38 like pairs (74%) in the measured order, where the mark was 75% and chance gives 50%. Those cases rest on seven slabs, and no other ligand or sort of surface was tested. With two or more ligands on the atom, one search alone can miss a far lower form. "], "members": [{"member": "1", "note": "[Al's share of the crystal] + H₂ → AlHF₂ + HF.", "r²SCAN+rVV10": 5.05, "HSE06-D3(BJ)": 4.58, "rev-vdW-DF2": 4.35, "RPBE": 3.24, "ωB97M-V": 4.76}, {"member": "2", "note": "[Al's share of the crystal] + 2 H₂ → AlH₂F + 2 HF.", "r²SCAN+rVV10": 6.9, "HSE06-D3(BJ)": 6.25, "rev-vdW-DF2": 6.12, "RPBE": 4.9, "ωB97M-V": 6.51}, {"member": "3", "note": "[Al's share of the crystal] + 3 H₂ → AlH₃ + 3 HF.", "r²SCAN+rVV10": 8.78, "HSE06-D3(BJ)": 7.95, "rev-vdW-DF2": 7.94, "RPBE": 6.61, "ωB97M-V": 8.31}], "agreement": {"margin": 0.03, "all methods but RPBE": {"on_each_member's_sign": {"agree": 3, "disagree": 0}, "on_each_pair's_order": {"agree": 3, "disagree": 0}}, "all methods": {"on_each_member's_sign": {"agree": 3, "disagree": 0}, "on_each_pair's_order": {"agree": 3, "disagree": 0}}, "HSE06-D3(BJ) against r²SCAN+rVV10": {"on_each_member's_sign": {"agree": 3, "disagree": 0}, "on_each_pair's_order": {"agree": 3, "disagree": 0}, "mean_difference": -0.65, "mean_absolute_difference_as_percent_of_the_mean_size": 9.4, "mean_absolute_difference_in_changes_between_members_as_percent_of_their_mean_size": 9.7}, "rev-vdW-DF2 against r²SCAN+rVV10": {"on_each_member's_sign": {"agree": 3, "disagree": 0}, "on_each_pair's_order": {"agree": 3, "disagree": 0}, "mean_difference": -0.773, "mean_absolute_difference_as_percent_of_the_mean_size": 11.2, "mean_absolute_difference_in_changes_between_members_as_percent_of_their_mean_size": 3.8}, "ωB97M-V against r²SCAN+rVV10": {"on_each_member's_sign": {"agree": 3, "disagree": 0}, "on_each_pair's_order": {"agree": 3, "disagree": 0}, "mean_difference": -0.383, "mean_absolute_difference_as_percent_of_the_mean_size": 5.5, "mean_absolute_difference_in_changes_between_members_as_percent_of_their_mean_size": 4.8}, "RPBE against r²SCAN+rVV10": {"on_each_member's_sign": {"agree": 3, "disagree": 0}, "on_each_pair's_order": {"agree": 3, "disagree": 0}, "mean_difference": -1.99, "mean_absolute_difference_as_percent_of_the_mean_size": 28.8, "mean_absolute_difference_in_changes_between_members_as_percent_of_their_mean_size": 9.7}}}, {"quantity": "the energy to take up the last ligand from another reagent, in eV", "methods_and_checks": ["A model of a step in thermal atomic layer etching. Materials and reagents are varied systematically, so this pair needn't be a known or workable etch. Each value is the energy of its equation's right side less the left, so a large positive one is a very unfavourable step. What isn't in square brackets is a gas. Each gas is the one written molecule, though some would condense or form dimers, as those of Al and Ga do strongly. Plane-wave PAW DFT, with no zero-point terms. Learned potentials proposed the structures, r²SCAN+rVV10 converged them, and any other method is a single point on those. RPBE has no dispersion term, so can put a state that dispersion binds, as it does a large adsorbed molecule, far too high. This sort missed our check against the temperatures at which chlorosilanes and TiCl₄ begin to etch fluoride powders, which tests only an order. Over 17 cases, the energy of an atom's whole removal from one flat face in r²SCAN+rVV10 put 28 of 38 like pairs (74%) in the measured order, where the mark was 75% and chance gives 50%. Those cases rest on seven slabs, and no other ligand or sort of surface was tested. With two or more ligands on the atom, one search alone can miss a far lower form. "], "members": [{"member": "1", "note": "[surface] + SiH₄ → [Al with 1 H] + SiH₃F.", "r²SCAN+rVV10": 0.82, "HSE06-D3(BJ)": 0.76, "rev-vdW-DF2": 0.71, "RPBE": 0.69, "ωB97M-V": 0.75}, {"member": "2", "note": "[Al with 1 H] + SiH₄ → [Al with 2 H] + SiH₃F. With 2 H, a form with a ligand on a neighbouring atom may lie lower.", "r²SCAN+rVV10": 1.2, "HSE06-D3(BJ)": 1.08, "rev-vdW-DF2": 1.03, "RPBE": 0.87, "ωB97M-V": 1.15}, {"member": "3", "note": "[Al with 2 H] + SiH₄ → [Al with 3 H] + SiH₃F. With 2 H, a form with a ligand on a neighbouring atom may lie lower. With 3 H, a form with a ligand on a neighbouring atom may lie lower.", "r²SCAN+rVV10": 1.17, "HSE06-D3(BJ)": 1.05, "rev-vdW-DF2": 1.01, "RPBE": 0.85, "ωB97M-V": 1.13}], "agreement": {"margin": 0.03, "all methods but RPBE": {"on_each_member's_sign": {"agree": 3, "disagree": 0}, "on_each_pair's_order": {"agree": 2, "disagree": 0, "too_close_to_tell": 1}}, "all methods": {"on_each_member's_sign": {"agree": 3, "disagree": 0}, "on_each_pair's_order": {"agree": 2, "disagree": 0, "too_close_to_tell": 1}}, "HSE06-D3(BJ) against r²SCAN+rVV10": {"on_each_member's_sign": {"agree": 3, "disagree": 0}, "on_each_pair's_order": {"agree": 2, "disagree": 0, "too_close_to_tell": 1}, "mean_difference": -0.1, "mean_absolute_difference_as_percent_of_the_mean_size": 9.4, "mean_absolute_difference_in_changes_between_members_as_percent_of_their_mean_size": 15.8}, "rev-vdW-DF2 against r²SCAN+rVV10": {"on_each_member's_sign": {"agree": 3, "disagree": 0}, "on_each_pair's_order": {"agree": 2, "disagree": 0, "too_close_to_tell": 1}, "mean_difference": -0.147, "mean_absolute_difference_as_percent_of_the_mean_size": 13.8, "mean_absolute_difference_in_changes_between_members_as_percent_of_their_mean_size": 15.8}, "ωB97M-V against r²SCAN+rVV10": {"on_each_member's_sign": {"agree": 3, "disagree": 0}, "on_each_pair's_order": {"agree": 2, "disagree": 0, "too_close_to_tell": 1}, "mean_difference": -0.0533, "mean_absolute_difference_as_percent_of_the_mean_size": 5.0, "mean_absolute_difference_in_changes_between_members_as_percent_of_their_mean_size": 7.9}, "RPBE against r²SCAN+rVV10": {"on_each_member's_sign": {"agree": 3, "disagree": 0}, "on_each_pair's_order": {"agree": 2, "disagree": 0, "too_close_to_tell": 1}, "mean_difference": -0.26, "mean_absolute_difference_as_percent_of_the_mean_size": 24.5, "mean_absolute_difference_in_changes_between_members_as_percent_of_their_mean_size": 52.6}}}, {"quantity": "the energy of the whole removal from this site by that reagent, in eV", "methods_and_checks": ["A model of a step in thermal atomic layer etching. Materials and reagents are varied systematically, so this pair needn't be a known or workable etch. Each value is the energy of its equation's right side less the left, so a large positive one is a very unfavourable step. What isn't in square brackets is a gas. Each gas is the one written molecule, though some would condense or form dimers, as those of Al and Ga do strongly. Plane-wave PAW DFT, with no zero-point terms. Learned potentials proposed the structures, r²SCAN+rVV10 converged them, and any other method is a single point on those. RPBE has no dispersion term, so can put a state that dispersion binds, as it does a large adsorbed molecule, far too high. This sort missed our check against the temperatures at which chlorosilanes and TiCl₄ begin to etch fluoride powders, which tests only an order. Over 17 cases, the energy of an atom's whole removal from one flat face in r²SCAN+rVV10 put 28 of 38 like pairs (74%) in the measured order, where the mark was 75% and chance gives 50%. Those cases rest on seven slabs, and no other ligand or sort of surface was tested. With two or more ligands on the atom, one search alone can miss a far lower form. "], "members": [{"member": "1", "note": "[surface] + SiH₄ → [vacancy] + AlHF₂ + SiH₃F. In r²SCAN+rVV10 the vacancy can heal by 0.8 eV.", "r²SCAN+rVV10": 6.23, "HSE06-D3(BJ)": 5.74, "rev-vdW-DF2": 5.23, "RPBE": 3.77, "ωB97M-V": 5.93}, {"member": "2", "note": "[surface] + 2 SiH₄ → [vacancy] + AlH₂F + 2 SiH₃F. In r²SCAN+rVV10 the vacancy can heal by 0.8 eV.", "r²SCAN+rVV10": 6.91, "HSE06-D3(BJ)": 6.41, "rev-vdW-DF2": 5.9, "RPBE": 4.46, "ωB97M-V": 6.58}, {"member": "3", "note": "[surface] + 3 SiH₄ → [vacancy] + AlH₃ + 3 SiH₃F. In r²SCAN+rVV10 the vacancy can heal by 0.8 eV.", "r²SCAN+rVV10": 7.63, "HSE06-D3(BJ)": 7.12, "rev-vdW-DF2": 6.62, "RPBE": 5.2, "ωB97M-V": 7.26}], "agreement": {"margin": 0.03, "all methods but RPBE": {"on_each_member's_sign": {"agree": 3, "disagree": 0}, "on_each_pair's_order": {"agree": 3, "disagree": 0}}, "all methods": {"on_each_member's_sign": {"agree": 3, "disagree": 0}, "on_each_pair's_order": {"agree": 3, "disagree": 0}}, "HSE06-D3(BJ) against r²SCAN+rVV10": {"on_each_member's_sign": {"agree": 3, "disagree": 0}, "on_each_pair's_order": {"agree": 3, "disagree": 0}, "mean_difference": -0.5, "mean_absolute_difference_as_percent_of_the_mean_size": 7.2, "mean_absolute_difference_in_changes_between_members_as_percent_of_their_mean_size": 1.4}, "rev-vdW-DF2 against r²SCAN+rVV10": {"on_each_member's_sign": {"agree": 3, "disagree": 0}, "on_each_pair's_order": {"agree": 3, "disagree": 0}, "mean_difference": -1.01, "mean_absolute_difference_as_percent_of_the_mean_size": 14.5, "mean_absolute_difference_in_changes_between_members_as_percent_of_their_mean_size": 0.7}, "ωB97M-V against r²SCAN+rVV10": {"on_each_member's_sign": {"agree": 3, "disagree": 0}, "on_each_pair's_order": {"agree": 3, "disagree": 0}, "mean_difference": -0.333, "mean_absolute_difference_as_percent_of_the_mean_size": 4.8, "mean_absolute_difference_in_changes_between_members_as_percent_of_their_mean_size": 5.0}, "RPBE against r²SCAN+rVV10": {"on_each_member's_sign": {"agree": 3, "disagree": 0}, "on_each_pair's_order": {"agree": 3, "disagree": 0}, "mean_difference": -2.45, "mean_absolute_difference_as_percent_of_the_mean_size": 35.3, "mean_absolute_difference_in_changes_between_members_as_percent_of_their_mean_size": 2.1}}}]}